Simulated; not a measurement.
{"formula": "Mg4P6N12S", "space_group": "I-43m", "property": "lattice thermal conductivity", "of": {"temperature_K": 300}, "method": {"name": "the phonons' Boltzmann equation with three-phonon, four-phonon and isotope scattering, and wave-like tunnelling between branches, on forces from r²SCAN", "program": "The DFT code, phono3py 4.13 and FourPhonon 1.3, with our own scripts for the force constants and the isotopes' scattering", "known_error": "In our test of r²SCAN near 300 K on 44 crystals that are bonded in three dimensions, it lay typically 13% above single crystals' measured values and 50% above polycrystals', and one in ten was off by a factor of 2. Our tests used an earlier version of our scripts."}, "notes": ["The crystal is taken as perfectly ordered, and any mixing of its elements on one kind of site, as in a solid solution, would usually lower the conductivity, and greatly if their masses differ widely.", "The conductivity is a mean over directions, for the perfect lattice as it is at 0 K, whether or not that survives to this temperature.", "The force constants were fitted to the forces in 48 randomly displaced supercells, with Born charges found by perturbation theory with r²SCAN.", "The strongest bonds set the cubic forces' share, which says little of a loosely held atom.", "The carriers' medians are weighted by the heat that each mode carries, and that of the free path needn't be the product of the other two. These medians follow whichever modes still carry the heat, so more scattering can raise them.", "Branches are counted from the lowest at each wavevector.", "The phonons' mesh has 343 wavevectors, and a listed mode's share of the heat is that of all its equivalent wavevectors together. The modes nearest Γ also stand for the longer waves that the mesh misses, so their shares, and those of the lowest frequencies, depend on the mesh.", "Tunnelling between branches is in the conductivity, and is left out of the shares of the heat and of the medians.", "The grains' walls are taken to scatter every phonon.", "Wavevectors q are in the reciprocal axes of the conventional cell.", "The remaining notes are on the crystal's structure and ground state.", "The gap in r²SCAN is typically 20 to 30% too narrow, by our tests."], "values": {"conductivity_W_per_m_K": 42, "isotopically_pure_conductivity_W_per_m_K": 43, "conductivity_in_100_nm_grains_W_per_m_K": 13, "frequency_below_which_heat_is_carried_in_100_nm_grains_cm-1": {"50%": 127, "90%": 314}, "percent_of_heat_by_the_lowest_three_branches_in_100_nm_grains": 63, "lattice_thermal_diffusivity_mm2_per_s": 22, "isochoric_heat_capacity_MJ_per_m3_K": 1.95, "heat_carriers": {"median_free_path_nm": null, "median_speed_km_per_s": 4.8, "median_lifetime_ps": null, "percent_of_heat_capacity_that_carries_half_the_heat": null}, "frequency_below_which_heat_is_carried_cm-1": {"50%": 76, "90%": 191}, "percent_of_heat_by_frequency_cm-1": {"0 to 50": 27, "50 to 100": 41, "100 to 150": 17, "150 to 200": 8, "200 to 250": 2, "250 to 300": 2, "over 300": 4}, "percent_of_heat_by_branch": {"1": 33, "2": 34, "3": 20, "4": 1, "5": 1, "6": 1, "7 to 69": 11}, "modes_that_carry_the_most_heat": [{"branch": 2, "at": "q = (1/7, 1/7, 0)", "equivalent_wavevectors": 12, "frequency_cm-1": 47, "speed_km_per_s": 5.6, "lifetime_ps": null, "percent_of_heat": null}, {"branch": 1, "at": "q = (1/7, 1/7, 0)", "equivalent_wavevectors": 12, "frequency_cm-1": 37, "speed_km_per_s": 4.5, "lifetime_ps": null, "percent_of_heat": null}, {"branch": 3, "at": "q = (1/7, 1/7, 0)", "equivalent_wavevectors": 12, "frequency_cm-1": 78, "speed_km_per_s": 9.5, "lifetime_ps": null, "percent_of_heat": null}, {"branch": 2, "at": "q = (2/7, 1/7, 1/7)", "equivalent_wavevectors": 24, "frequency_cm-1": 74, "speed_km_per_s": 5.1, "lifetime_ps": null, "percent_of_heat": null}, {"branch": 1, "at": "q = (2/7, 1/7, 1/7)", "equivalent_wavevectors": 24, "frequency_cm-1": 68, "speed_km_per_s": 4.7, "lifetime_ps": null, "percent_of_heat": null}, {"branch": 3, "at": "q = (2/7, 1/7, 1/7)", "equivalent_wavevectors": 24, "frequency_cm-1": 133, "speed_km_per_s": 8.5, "lifetime_ps": null, "percent_of_heat": null}, {"branch": 1, "at": "q = (3/7, 2/7, 1/7)", "equivalent_wavevectors": 48, "frequency_cm-1": 98, "speed_km_per_s": 3.9, "lifetime_ps": null, "percent_of_heat": null}, {"branch": 1, "at": "q = (3/7, 1/7, 0)", "equivalent_wavevectors": 24, "frequency_cm-1": 93, "speed_km_per_s": 5.0, "lifetime_ps": null, "percent_of_heat": null}], "heat_capacity_weighted_anharmonic_linewidth_percent_of_frequency": 0.53, "cubic_forces_at_classical_thermal_displacements_percent_of_harmonic": 11, "four_phonon_percent_of_heat_carrying_phonons_scattering": 3, "tunnelling_percent_of_conductivity": 2}, "structure": {"cell": {"a": 8.285}, "sites": [["Mg", "8c", 0.1713, 0.1713, 0.1713], ["P", "12d", 0.25, 0.5, 0], ["N", "24g", 0.1428, 0.1428, 0.4173], ["S", "2a", 0, 0, 0]], "relaxed_in": "r²SCAN", "starting_structure": "a measured one from the Crystallography Open Database"}, "ground_state": {"method": "r²SCAN", "program": "dft", "energy_above_hull_meV_per_atom": 0, "magnetic_order": "none"}, "notes_on_the_results": {"notes": ["The isotopes' scattering is by Tamura's formula, with each atom's density of modes from our own sum over 14,492 wavevectors, in place of phono3py's widths. The Boltzmann equation's time includes two further solutions that were made as checks.", "The conductivity may not be converged, since the mesh of phonons has only 343 wavevectors.", "In a piezoelectric crystal single modes' lifetimes are sensitive to the dynamical quadrupoles, which are left out. So the listed modes have no lifetimes or shares of the heat, and only the speed is given for the carriers.", "The conductivity would be 3% higher without four-phonon scattering, and unchanged in the relaxation-time approximation.", "Our own correction for the longest sound waves, which phono3py's mesh samples poorly, gives 20% of the conductivity.", "Tunnelling isn't calculated again for the mean values without four-phonon scattering, with one isotope of each element and in grains, but is held at 0.65 W/(m K).", "By the fitted force constants, the lowest optical mode at Γ is 174 cm⁻¹, with 38% of its kinetic energy on N, 38% on Mg and 25% on P; and the lowest mode of the waves that double the cell, at N, is 113 cm⁻¹, moving the atoms mostly across the wavevector, with 42% of its kinetic energy on P, 35% on N and 23% on Mg.", "A separate calculation of its harmonic spectrum, by frozen waves, found no imaginary mode at its own wavevectors."]}, "run_times": {"this_property": ["Drawing of randomly displaced supercells: 2 s on 4 vCPUs (Intel Xeon).", "r²SCAN single point, 32 runs: from 6 s (115 atoms, 2 k-points) to 29 s (115 atoms, 9 k-points) on 16 vCPUs (AMD EPYC), summing to 6.0 min.", "r²SCAN single point, 20 runs: from 9 s (69 atoms, 2 k-points) to 23 s (92 atoms, 2 k-points) on 4 vCPUs (AMD EPYC), summing to 5.3 min.", "r²SCAN DFPT permittivity and Born charges with their ground state (23 atoms, 32 k-points, further k-points of its own for the field's response): 8 s on 16 vCPUs (AMD EPYC).", "phono3py and FourPhonon, phonon Boltzmann transport with three-phonon scattering and randomly sampled four-phonon processes, after a fit of force constants to given forces (23 atoms, 343 three-phonon q-points): 3.4 min on 16 vCPUs (AMD EPYC).", "Together these used 2.9 vCPU-hours."]}}